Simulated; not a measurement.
{"formula": "Rb2SrPa2O7", "space_group": "I4/mmm", "property": "band gap", "method": {"name": "HSE06, without phonons or spin–orbit coupling, but for the values that name the coupling", "program": "dft", "known_error": "In our three tests on gaps that end in an empty f level, HSE06 without spin–orbit coupling lay 0 to 1.1 eV above the measured optical gap."}, "notes": ["HSE06's band edges were sought on its k-mesh, at points where the ground state's bands lie at or near their edges, and where its own levels pointed to a narrower gap. So a place that symmetry doesn't fix is usually taken from those bands, and is only rough.", "The change that spin–orbit coupling makes to the gap is from HSE06 made self-consistent with it.", "Coordinates of k are in the reciprocal axes of the conventional cell.", "The remaining notes are on the crystal's structure and ground state.", "Few compounds of Pa have been made, so a missing competing phase is likelier than usual."], "structure": {"cell": {"a": 4.384, "c": 22.938}, "sites": [["Rb", "4e", 0, 0, 0.1941], ["Sr", "2a", 0, 0, 0], ["Pa", "4e", 0, 0, 0.4052], ["O", "2b", 0, 0, 0.5], ["O", "4e", 0, 0, 0.3168], ["O", "8g", 0, 0.5, 0.0813]], "relaxed_in": "r²SCAN", "starting_structure": "a calculated one from the Alexandria database"}, "values": {"band_gap_eV": 5.13, "gap_type": "indirect, but nearly direct", "valence_top_at": "near k = (0.06, 0.06, 1)", "conduction_bottom_at": "Γ", "least_direct_gap_eV": 5.15, "least_direct_gap_at": "zone-boundary point k = (0, 0, 1)", "band_gap_with_spin_orbit_eV": 4.66, "gap_type_with_spin_orbit": "indirect", "least_direct_gap_with_spin_orbit_eV": 4.69}, "ground_state": {"method": "r²SCAN", "program": "dft", "energy_above_hull_meV_per_atom": 33, "band_gap_eV": 3.56, "band_gap_with_spin_orbit_eV": 3.09, "magnetic_order": "none"}, "notes_on_the_results": {"notes": ["At their nearest, the two edges' k-points lie 0.30 Å⁻¹ apart."]}, "run_times": {"this_property": ["HSE06 single point with band energies, 2 runs (12 atoms, 25 k-points): 39 s (bands at 4 k-points) and 66 s (bands at 6 k-points) on 16 vCPUs (Intel Xeon).", "HSE06+SOC single point with band energies (12 atoms, 25 k-points, bands at 4 k-points): 4.7 min on 16 vCPUs (Intel Xeon).", "Together these used 1.7 vCPU-hours."]}}